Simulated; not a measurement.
{"formula": "K2NpSnO6", "space_group": "Fm-3m", "property": "relaxed structure and formation energy", "method": {"name": "r²SCAN+U (U = 1 eV on Np)", "program": "dft", "known_error": "On 18 oxides and halides of Np and Pu in our tests, each left out of the fit of its elements' energies, it missed measured formation enthalpies by 0.04 eV per atom on average, but, partly against estimated enthalpies, it put some halides 0.05 to 0.27 too low."}, "notes": ["A learned potential took the relaxation's first steps, and DFT finished it. No distortion of lower symmetry was looked for, except any that an order of spins or orbitals brings, so the crystal may be unstable against one.", "The values with spin–orbit coupling rest on a further run, with no atom moved and the spins started along c. All the others leave it out.", "The hull is built from a list of measured and predicted phases of these elements, in the same method. Most of those were relaxed by a learned potential and then loosely by DFT, which in a few left the potential's cell as it was.", "The energies of the metals with a U, and of O₂, F₂ and Cl₂, each have a shift that is fitted to measured formation enthalpies.", "The formation energy is relative to bcc K, Np's fitted energy, grey Sn and O₂'s fitted energy.", "Our list of phases has no other structure of this formula, so none was compared.", "The moments on neptunium are the spins alone, without the orbital moment, which opposes the spin and is usually as large or larger. The real moments on neptunium, and their order, may be quite different, or they may vanish.", "Neptunium has no stable isotope, so this crystal is radioactive.", "Its gap is called direct or indirect in the zone of the magnetic cell, which is twice as large as the crystal's primitive cell and folds its bands.", "The formation energy isn't corrected for spin–orbit coupling.", "In our tests on NpO₂ and PuO₂, the gap in r²SCAN+U was 0.9 to 1.4 eV too narrow (against the measured gaps in McCleskey et al., J. Appl. Phys. 113, 013515, 2013).", "With spin–orbit coupling a gap in r²SCAN+U is usually too narrow, so it needn't be nearer the real one than the gap without.", "r²SCAN+U can choose the wrong magnetic order, or give one to a crystal that really has none."], "caution": "Some of these results are doubtful; see the notes after them.", "structure": {"cell": {"a": 8.266}, "sites": [["K", "8c", 0.25, 0.25, 0.25], ["Np", "4a", 0, 0, 0], ["Sn", "4b", 0.5, 0.5, 0.5], ["O", "24e", 0.2497, 0, 0]], "relaxed_in": "r²SCAN+U (U = 1 eV on Np)", "before_relaxation": {"source": "a calculated one from the Alexandria database", "space_group": "Fm-3m", "cell": {"a": 8.367}, "sites": [["K", "8c", 0.25, 0.25, 0.25], ["Np", "4a", 0, 0, 0], ["Sn", "4b", 0.5, 0.5, 0.5], ["O", "24e", 0.2485, 0, 0]]}}, "values": {"formation_energy_eV_per_atom": -2.439, "energy_above_hull_meV_per_atom": 20, "band_gap_eV": 2.26, "gap_is_direct": false, "least_direct_gap_eV": 2.35, "density_g_per_cm3": 6.23, "volume_Å3_per_atom": 14.12, "magnetic_order": "antiferromagnetic", "kind_of_order_is_decided_in_this_method": true, "net_moment_μB_per_formula_unit": 0.0, "band_gap_with_spin_orbit_eV": 2.03, "dimensions_of_bonding": 3, "is_polar": false, "nearest_neighbours_Å": {"Np–O": 2.06, "Sn–O": 2.07, "K–O": 2.92}, "neighbours": {"K": "12 O at 2.92 Å [KO₁₂ cuboctahedron]", "Np": "6 O at 2.06 Å [NpO₆ octahedron]", "Sn": "6 O at 2.07 Å [SnO₆ octahedron]", "O": "1 Np at 2.06 Å, 1 Sn at 2.07 Å and 4 K at 2.92 Å"}, "shortest_distances_of_other_pairs_Å": {"K–Np": 3.58, "K–Sn": 3.58}, "lowest_mixture_of_other_formulas": [{"formula": "K2NpO4", "space_group": "I4/mmm", "share_of_atoms": 0.7, "formation_energy_eV_per_atom": -2.67, "structure_is_from": "the Materials Project"}, {"formula": "SnO2", "space_group": "P4_2/mnm", "share_of_atoms": 0.3, "formation_energy_eV_per_atom": -1.968, "structure_is_from": "the Materials Project"}], "energy_above_that_mixture_meV_per_atom": 20}, "notes_on_the_results": {"notes": ["Through its 6 O, Np shares corners with 6 Sn. Through its 6 O, Sn shares corners with 6 Np. That count leaves out K.", "Occupations of the f shells' natural orbitals, out of 1 for each spin, with U = 1 eV on Np: Np, majority 1.00, 0.33 × 3, 0.16 × 3 and minority 0.24 × 3, 0.15 × 3, 0.00. These 5f orbitals are found without spin–orbit coupling, which would mix them, so the real states are combinations of them.", "The electrons with a U may settle in several states, and this is the lowest that a search found in this cell."]}, "run_times": {"relaxation_and_ground_state": ["The learned potential PET-OMat, first guess at the structure, which DFT may not use (10 atoms): 7 s on 4 vCPUs (AMD EPYC).", "r²SCAN+U single point, 11 runs: from 7 s (10 atoms, 4×4×4 k-mesh, light settings) to 34 s (10 atoms, 7×7×7 k-mesh, spin-polarised) on 4 vCPUs (Intel Xeon), summing to 3.8 min.", "r²SCAN+U single point (20 atoms, 216 k-points, spin-polarised): 16 s on 16 vCPUs (AMD EPYC).", "r²SCAN+U search for the lowest filling of the orbitals, 2 runs (spin-polarised, light settings): 20 s (20 atoms, 8 k-points) and 49 s (10 atoms, 16 k-points) on 4 vCPUs (Intel Xeon).", "r²SCAN+U relaxation (10 atoms, 4×4×4 k-mesh, spin-polarised, 5 steps): 54 s on 4 vCPUs (Intel Xeon).", "r²SCAN+U single point with band energies, 3 runs (20 atoms, 216 k-points, spin-polarised): from 18 s (bands at 31 k-points) to 66 s (bands at 18 k-points) on 16 vCPUs, summing to 1.8 min.", "r²SCAN+U single point with band energies (20 atoms, 36 k-points, bands at 12 k-points, spin-polarised): 69 s on 4 vCPUs (Intel Xeon).", "r²SCAN+U+SOC single point with band energies, 2 runs (20 atoms, 36 k-points): 38 s (bands at 12 k-points) and 7.7 min (with a search for the band edges over many further k-points) on 16 vCPUs.", "Together these used 3.2 vCPU-hours."]}}